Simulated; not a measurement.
{"formula": "Ca4ZnO5", "space_group": "I4", "property": "elastic stiffness", "method": {"name": "r²SCAN, from the stresses under strains of about 1% with the atoms relaxed, at 0 K", "program": "dft", "known_error": "In our tests of r²SCAN on semiconductors and insulators without moments, the bulk modulus was typically 6% from the measured one (167 crystals), and the shear modulus 4%, mostly too high (57)."}, "notes": ["The constants are the independent ones, in Voigt's notation, with x along a and y in the plane of a and b.", "The first three moduli are a polycrystal's, as Hill's means of Reuss's and Voigt's bounds, and they give the sound speeds and the Debye temperature. The hydrostatic bulk modulus is a single crystal's, in the limit of zero pressure. The minimum conductivity is Cahill's estimate of what vibrations alone would carry in the same solid fully disordered, at high temperature, and isn't the crystal's.", "An elastically stable crystal can still have unstable vibrations.", "The remaining notes are on the crystal's structure and ground state.", "The gap in r²SCAN is typically 20 to 30% too narrow, by our tests."], "values": {"bulk_modulus_GPa": 117, "shear_modulus_GPa": 69.4, "young_modulus_GPa": 174, "poisson_ratio": 0.25, "elastically_stable": true, "elastic_constants_GPa": {"C11": 217, "C12": 92.0, "C13": 62.8, "C33": 188, "C44": 73.5, "C66": 69.1, "C16": 13.0}, "density_g_per_cm3": 3.9, "hydrostatic_bulk_modulus_GPa": 116, "bulk_modulus_bounds_GPa": [116, 117], "shear_modulus_bounds_GPa": [68.5, 70.2], "universal_anisotropy_index": 0.13, "bulk_over_shear_modulus": 1.68, "young_moduli_along_x_y_z_GPa": [166, 166, 162], "linear_compressibilities_along_x_y_z_per_TPa": [2.49, 2.49, 3.66], "longitudinal_sound_speed_km_per_s": 7.32, "transverse_sound_speed_km_per_s": 4.22, "mean_sound_speed_km_per_s": 4.68, "debye_temperature_K": 593, "minimum_lattice_thermal_conductivity_W_per_m_K": 1.6}, "structure": {"cell": {"a": 7.385, "c": 4.776}, "sites": [["Ca", "8c", 0.1011, 0.2965, 0], ["Zn", "2a", 0, 0, 0.4659], ["O", "2a", 0, 0, 0.0358], ["O", "8c", 0.0942, 0.2891, 0.5036]], "relaxed_in": "r²SCAN", "starting_structure": "a calculated one from the Alexandria database"}, "ground_state": {"method": "r²SCAN", "program": "dft", "energy_above_hull_meV_per_atom": 61, "magnetic_order": "none"}, "run_times": {"this_property": ["r²SCAN relaxation in a fixed cell for the elastic constants, 2 runs (10 atoms, 160 k-points): 18 s (3 steps) and 38 s (4 steps) on 4 vCPUs (Intel Xeon).", "r²SCAN relaxation in a fixed cell for the elastic constants, 2 runs (10 atoms, 160 k-points, 4 steps): 8 to 13 s each on 16 vCPUs (AMD EPYC).", "r²SCAN relaxation in a fixed cell for the elastic constants (10 atoms, 160 k-points, 4 steps): 3 s on one H100 GPU.", "Together these used 9.3 vCPU-minutes and 3 s of an H100."]}}